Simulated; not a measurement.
{"formula": "Ta3NbMn2", "space_group": "P4/mmm", "property": "Bader charges", "method": {"name": "r²SCAN, with Bader's analysis of the density", "program": "our DFT code", "known_error": "In our tests on over 100 crystals, our DFT code's and VASP's mean charges of an element differed by 0.01 e in the median, and by about 0.3 e at most, in perchlorates, where our DFT code's match a calculation with all the electrons."}, "notes": ["Sites are numbered by element in the order of the structure's list, and are given only where an element's atoms differ by 0.05 e or more.", "A Bader charge is not an oxidation state: in a salt it's usually smaller, and in an alloy it also counts how the atoms share the space.", "Our own script averages the atoms' charges, and gives any maximum of the density on a bond between two like atoms of a non-metal or metalloid to those atoms.", "Electrons between the atoms, as in an electride, count as an atom's unless the density has a maximum there.", "The values leave out spin–orbit coupling."], "values": {"mean_charges_e": {"Ta": 0.45, "Nb": 0.13, "Mn": -0.73}, "charges_of_unlike_sites_e": {"Ta1": 0.72, "Ta2": 0.31}, "mean_basin_volumes_Å3": {"Ta": 16.0, "Nb": 16.5, "Mn": 14.2}}, "structure": {"cell": {"a": 3.096, "c": 9.683}, "sites": [["Ta", "1a", 0, 0, 0], ["Ta", "2g", 0, 0, 0.3118], ["Nb", "1d", 0.5, 0.5, 0.5], ["Mn", "2h", 0.5, 0.5, 0.1564]], "relaxed_in": "r²SCAN", "starting_structure": "a calculated one from the Alexandria database"}, "ground_state": {"method": "r²SCAN", "program": "our DFT code", "energy_above_hull_meV_per_atom": 52, "magnetic_order": "none"}, "run_times": {"this_property": ["Our DFT code, r²SCAN single point with Bader charges (6 atoms, 968 k-points): 14 s on 4 vCPUs (AMD EPYC)."]}}